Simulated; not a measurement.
{"formula": "NaFe2Cl6", "space_group": "C2", "property": "effective masses", "method": {"name": "r²SCAN+U+rVV10 without spin–orbit coupling or phonons, as the bare bands' conductivity masses, averaged over each edge's carriers at 300 K", "program": "The DFT code and BoltzTraP2 26.3.1"}, "notes": ["A carrier's mass is the harmonic mean over directions.", "The distance to the next band is the least at one k-point, among the states within 0.1 eV of the edge.", "The moments are held in their order, which a real crystal may have lost at 300 K. Another order, even of nearly the same energy, can halve or double a heavy mass.", "Values are capped at 50 mₑ. A heavier mass is only rough, and the interpolation's noise can make it far too light.", "These masses can depend strongly on the U, and with the same U two codes differed by a quarter in one of our tests. Real carriers in such a crystal may hop as small polarons, which are left out.", "Coordinates of k are in the reciprocal axes of the conventional cell.", "The remaining notes are on the crystal's structure and ground state.", "In our tests on five chlorides and bromides, the gap in r²SCAN with a U was up to 1.5 eV too narrow.", "r²SCAN+U+rVV10 can choose the wrong magnetic order, or give one to a crystal that really has none.", "With a U, an order of the d orbitals can distort a crystal far more than it really does."], "caution": "Some of these results are doubtful; see the notes after them.", "values": {"electron_mass_mₑ": 23, "electron_masses_by_direction_mₑ": {"along c": 8.0, "normal to the bc plane": "over 50", "along b": "over 50"}, "electron_density_of_states_mass_mₑ": 13, "effective_density_of_conduction_states_at_300_K_per_cm3": 1.2e+21, "conduction_bottom_at": "zone-boundary point k = (0, 0, 0.5)", "distance_to_the_next_conduction_band_of_its_spin_eV": 0.02, "hole_mass_mₑ": 31, "hole_masses_by_direction_mₑ": {"along c": 10, "normal to the bc plane": "over 50", "along b": "over 50"}, "hole_density_of_states_mass_mₑ": 15, "effective_density_of_valence_states_at_300_K_per_cm3": 1.4e+21, "valence_top_at": "zone-boundary point k = (1, 0, 0)", "distance_to_the_next_valence_band_of_its_spin_eV": 0.76}, "structure": {"cell": {"a": 12.719, "b": 11.504, "c": 6.485, "beta": 100.41}, "sites": [["Na", "2a", 0, 0, 0], ["Na", "2b", 0, 0.2057, 0.5], ["Fe", "4c", 0.1943, 0.5188, 0.5404], ["Fe", "4c", 0.2032, 0.6983, 0.031], ["Cl", "4c", 0.1172, 0.1849, 0.8862], ["Cl", "4c", 0.1168, 0.8413, 0.8436], ["Cl", "4c", 0.1295, 0.019, 0.3956], ["Cl", "4c", 0.1321, 0.3655, 0.3616], ["Cl", "4c", 0.1336, 0.6762, 0.3531], ["Cl", "4c", 0.1356, 0.5221, 0.8465]], "relaxed_in": "r²SCAN+U+rVV10 (U = 2.5 eV on Fe)", "starting_structure": "a calculated one from the Alexandria database"}, "ground_state": {"method": "r²SCAN+U+rVV10", "program": "dft", "energy_above_hull_meV_per_atom": 71, "magnetic_order": "antiferromagnetic", "kind_of_order_is_decided_in_this_method": false}, "notes_on_the_results": {"notes": ["Electrons, whose edge lies at the zone-boundary point k = (0, 0, 0.5): 7.96 mₑ along c, 260 normal to the bc plane and 310 along b, with a harmonic mean of 22.6. Their density-of-states mass, with all bands and valleys, is 12.9 mₑ. At the edge's own wavevector, the next band of its spin lies 0.10 eV higher. Among the states within 0.1 eV of the edge, that vertical distance falls to about 0.02 eV.", "Holes, whose edge lies at the zone-boundary point k = (1, 0, 0): 10.5 mₑ along c, 820 normal to the bc plane and 900 along b, with a harmonic mean of 30.8. Their density-of-states mass, with all bands and valleys, is 14.9 mₑ. At the edge's own wavevector, the next band of its spin lies 0.82 eV lower. Among the states within 0.1 eV of the edge, that vertical distance falls to about 0.76 eV.", "The remaining notes are on the crystal's structure and ground state.", "The crystal's relaxation began in space group C2/c with 18 atoms in the primitive cell, and didn't keep that symmetry.", "The magnetic order is undecided, since the lowest states are too close to rank with confidence."], "on_the_method": {"known_error": "We have no test on magnets or on bands as narrow as its electrons' and holes', whose masses depend strongly on the functional and the U, and whose real carriers often hop as small polarons."}}, "run_times": {"this_property": ["r²SCAN+U+rVV10 single point with band energies, 4 runs (18 atoms, 96 k-points, spin-polarised): from 56 s (bands at 77 k-points) to 3.0 min (bands at 320 k-points) on 16 vCPUs, summing to 7.3 min.", "BoltzTraP2, band interpolation and Boltzmann transport (18 atoms, 12 bands, 95 irreducible k-points): 4 s on 4 vCPUs (AMD EPYC).", "Together these used 1.9 vCPU-hours."]}}